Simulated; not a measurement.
{"formula": "Mg7Ag2", "space_group": "P-3m1", "property": "orbital make-up of the electronic states", "method": {"name": "r²SCAN, with Löwdin's projections of the states", "program": "our DFT code", "known_error": "In our tests on 61 crystals, our DFT code and VASP agreed within 0.05 eV on a centre and 1 point on a share nine times in ten, but another choice of orbitals often changes a share by 10 to 60% of itself, and typically moves a centre by 0.1 eV, or by 0.3 for an early metal's d and 0.7 for a metal's p."}, "notes": ["Our DFT code projects the states on free atoms' orbitals, made orthogonal by Löwdin's method, and our own script averages over energy, so counts and shares are approximate.", "A shell's centre is the mean energy of the middle 80% of its filled states, over all its element's atoms, and its marks are the means around their 10% and 90% points. Its count includes its share of the bonds, so a formally empty shell has one too.", "Energies are from the Fermi level, and states are counted down to −12 eV. A shell may have gaps between its marks, so its centre is a mean and needn't be a level. Weight in a distant band can pull a mark far out, and the centre too.", "Densities of states are of both spins, and are converged to about 5%, except beside narrow peaks and in dips. Those at the Fermi level are averaged over about 0.1 eV, so beside a steep edge they take in its tail."], "caution": "Some of these results are doubtful; see the notes after them.", "values": {"filled_shells": {"Ag 4d": {"electrons_per_atom": 9.9, "centre_eV": -5.44, "lower_mark_eV": -5.8, "upper_mark_eV": -5.0}}, "states_at_the_fermi_level_per_eV_per_atom": 0.29, "mean_states_per_eV_per_atom_in_ranges_from_the_fermi_level": {"−1.5 to 0 eV": 0.32, "−0.3 to 0 eV": 0.29, "0 to 0.3 eV": 0.28, "0 to 1.5 eV": 0.34}, "shares_at_the_fermi_level_percent": {"Ag 4d": 2, "the rest": 98}, "states_at_the_fermi_level_per_eV_per_atom_of_its_element": {"Ag 4d": 0.021}}, "structure": {"cell": {"a": 4.84, "c": 8.961}, "sites": [["Mg", "1a", 0, 0, 0], ["Mg", "2c", 0, 0, 0.3308], ["Mg", "2d", "1/3", "2/3", 0.1874], ["Mg", "2d", "1/3", "2/3", 0.5541], ["Ag", "2d", "1/3", "2/3", 0.866]], "relaxed_in": "r²SCAN", "starting_structure": "a calculated one from the Alexandria database"}, "ground_state": {"method": "r²SCAN", "program": "our DFT code", "energy_above_hull_meV_per_atom": 41, "magnetic_order": "none"}, "notes_on_the_results": {"notes": ["Within 1.5 eV of the Fermi level the density of states, per eV and atom and averaged over about 0.1 eV, is highest (0.43) at the upper end of that range. Within 1.5 eV of the Fermi level it is lowest (0.28) at +0.10 eV.", "The rest of the states lies in shells that aren't named, such as most elements' outer s, or in no orbital, as between the atoms. At the Fermi level it is so large that the named shells are a poor description. Most metals' empty p shells aren't projected on, so their neighbours' counts and shares take in part of that weight."]}, "run_times": {"this_property": ["Our DFT code, r²SCAN single point with density of states (9 atoms, 324 k-points, 2,048-point k-mesh for the density of states): 13 s on 16 vCPUs (AMD EPYC)."]}}